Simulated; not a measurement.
{"formula": "Rb6I2BrCl3", "space_group": "C2/m", "property": "Bader charges", "method": {"name": "r²SCAN+rVV10, with Bader's analysis of the density", "program": "our DFT code", "known_error": "In our tests on over 100 crystals, our DFT code's and VASP's mean charges of an element differed by 0.01 e in the median, and by about 0.3 e at most, in perchlorates, where our DFT code's match a calculation with all the electrons."}, "notes": ["A Bader charge is not an oxidation state: in a salt it's usually smaller, and in an alloy it also counts how the atoms share the space.", "Our own script averages the atoms' charges, and gives any maximum of the density on a bond between two like atoms of a non-metal or metalloid to those atoms.", "The values leave out spin–orbit coupling.", "The remaining notes are on the crystal's structure and ground state.", "The gap of a halide in r²SCAN+rVV10 is typically 25 to 35% too narrow, by our tests.", "With spin–orbit coupling a gap in r²SCAN+rVV10 is usually too narrow, so it needn't be nearer the real one than the gap without."], "structure": {"cell": {"a": 21.12, "b": 4.835, "c": 9.699, "beta": 103.49}, "sites": [["Rb", "4i", 0.1592, 0, 0.6016], ["Rb", "4i", 0.1688, 0, 0.0646], ["Rb", "4i", 0.4934, 0, 0.253], ["I", "4i", 0.3333, 0, 0.6663], ["Br", "2a", 0, 0, 0], ["Cl", "2c", 0, 0, 0.5], ["Cl", "4i", 0.3325, 0, 0.1641]], "relaxed_in": "r²SCAN+rVV10", "starting_structure": "a calculated one from the Alexandria database"}, "values": {"mean_charges_e": {"Rb": 0.84, "I": -0.81, "Br": -0.84, "Cl": -0.86}, "mean_basin_volumes_Å3": {"Rb": 29.7, "I": 60.3, "Br": 50.1, "Cl": 41.3}}, "ground_state": {"method": "r²SCAN+rVV10", "program": "our DFT code", "energy_above_hull_meV_per_atom": 17, "magnetic_order": "none"}, "run_times": {"this_property": ["Our DFT code, r²SCAN+rVV10 single point with Bader charges (12 atoms, 96 k-points): 26 s on 16 vCPUs (Intel Xeon)."]}}